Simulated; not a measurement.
{"formula": "LaTe", "space_group": "Fm-3m", "property": "the elastic constants, and the bulk, shear and Young's moduli", "method": {"name": "small strains, starting from the crystal as relaxed in MS2", "program": "VASP 6.6.1", "run_in": "MS2", "as_run": ["VASP strained the relaxed crystal, in MS2."], "in_general": "The cell is strained slightly along each independent direction, its atoms are relaxed, and the elastic constants are read from the stresses, in the ground state's own method and magnetic order. The moduli are Hill's means for a dense polycrystal at 0 K. They say how a perfect crystal gives at first, and nothing of when it yields or breaks. Our DFT code, VASP or ABINIT gives the forces and stresses, and our own scripts fit the constants to them. Outside our DFT code they also relax the atoms, and they correct VASP's stress for its cutoff."}, "notes": ["VASP strained the relaxed crystal, in MS2."], "caution": "Some of these results are doubtful; see the notes after them.", "values": {"bulk_modulus_in_GPa": 60, "shear_modulus_in_GPa": 23, "Young's_modulus_in_GPa": 61}, "structure": {"cell": {"a": 6.425}, "sites": [["La", "4a", 0, 0, 0], ["Te", "4b", 0.5, 0.5, 0.5]], "relaxed_in": "MS2", "starting_structure": "a measured one from the Crystallography Open Database"}, "notes_on_the_results": {"notes": ["Elastic constants in GPa (atoms relaxed under strains of about 2%): C₁₁ = 155, C₁₂ = 11.9, C₄₄ = 8.1.", "A polycrystal, by Hill's mean: bulk modulus 59.6 GPa, shear modulus 23.0 GPa, Young's modulus 61.2 GPa, Poisson's ratio 0.33. The crystal is so anisotropic that the mean is only a rough guide, since Reuss's and Voigt's bounds put the shear modulus between 12.6 and 33.5 GPa."]}, "run_times": {"this_calculation": ["The learned potential PET-OMat, finite-difference Hessian to precondition DFT's relaxation, 2 runs (2 atoms): 1 s each on 4 vCPUs (AMD EPYC).", "VASP, MS2 relaxation in a fixed cell for the elastic constants, 2 runs (2 atoms, 18×18×18 k-mesh, 1 step): 3.5 to 4.4 min each on 16 vCPUs (AMD EPYC).", "Together these used 2.1 vCPU-hours."]}}